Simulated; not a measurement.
{"formula": "Rb2VAs2", "space_group": "Ibam", "property": "a calculation that gave no result", "of": {"calculation": "a fit to the energies of spin orders", "settings": {"transition": "Néel"}}, "method": {"name": "a fit to the energies of spin orders, for the crystal as relaxed in r²SCAN+rVV10", "program": "The DFT code for the ground state"}, "notes": ["The remaining notes are on the crystal's structure and ground state.", "r²SCAN+rVV10 can choose the wrong magnetic order, or give one to a crystal that really has none."], "caution": "Some of these results are doubtful; see the notes after them.", "structure": {"cell": {"a": 7.415, "b": 13.797, "c": 6.254}, "sites": [["Rb", "8j", 0.1514, 0.3478, 0], ["V", "4a", 0, 0, 0.25], ["As", "8j", 0.1747, 0.0947, 0]], "relaxed_in": "r²SCAN+rVV10", "starting_structure": "a calculated one from the Open Quantum Materials Database"}, "ground_state": {"method": "r²SCAN+rVV10", "program": "dft", "energy_above_hull_meV_per_atom": 0, "magnetic_order": "antiferromagnetic"}, "notes_on_the_results": {"notes": ["Those differ slightly, which adds to the error of any difference between the runs, and can by itself fail a check.", "The calculation in r²SCAN+rVV10 gave no ordering temperature. The couplings were to be fitted to the energies of collinear orders. 12 runs were made, in cells of up to 20 atoms, of which 5 are left out, for moments that changed their sizes or directions. The k-meshes have 30 to 72 points. That leaves too few to fix the couplings, so there are no values. Spins that turn over or change size with their order don't follow a Heisenberg model.", "The remaining notes are on the crystal's structure and ground state.", "Calculated moments can open a gap as narrow as this crystal's in one that is really a metal, as r²SCAN's do in TaSe₂, though a real gap may also be wider."]}, "run_times": {"this_calculation": ["r²SCAN+rVV10 single point, 14 runs (20 atoms, spin-polarised): from 7 s (36 k-points) to 24 s (30 k-points) on 16 vCPUs, summing to 3.8 min.", "r²SCAN+rVV10 single point (10 atoms, 72 k-points, spin-polarised): 24 s on 4 vCPUs (Intel Xeon).", "r²SCAN+rVV10 single point (10 atoms, 72 k-points, spin-polarised): 17 min on 4 vCPUs (Intel Xeon).", "Together these used 2.1 vCPU-hours."]}}